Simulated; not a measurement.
{"formula": "Ti2ZnN", "space_group": "P6_3/mmc", "property": "optical response and colour of a metal", "method": {"name": "r²SCAN", "program": "dft", "known_error": "In our tests on 21 metals, its reflectance near 633 nm missed the measured one by 4 percentage points in the median, but by 19 to 28 in copper, TiN and AuAl₂, and in an earlier test by 38 in VN."}, "notes": ["The spectrum is that of independent particles, without local fields or spin–orbit coupling. The free electrons' damping isn't calculated, but taken as 0.1 eV. The transitions between bands are smeared by 0.1 eV, and their lifetimes, which would smooth peaks and dips, are left out.", "A reflectance is a flat surface's at normal incidence, and the colour is that of its mirror reflection in daylight. They and ε are means over polarisations. The film is free-standing and has that mean ε, and the sunlight is AM1.5G. The sphere is far smaller than the wavelength, and a value for a range is a mean over photon energy. The dip is the lowest clear local minimum from 390 to 750 nm, and its place is only rough.", "The lowest plasmon is taken as the first energy at which ε₁ rises through zero with an ε₂ under 2, or under 5 if that zero is sharp. The strongest peak of energy loss can lie far higher. Over 8 eV ε₁ often grazes zero, so the plasmon can be many eV wide, and another zero could have counted. Its energy hasn't been tested against measurement."], "structure": {"cell": {"a": 3.005, "c": 13.302}, "sites": [["Ti", "4f", "1/3", "2/3", 0.5846], ["Zn", "2c", "1/3", "2/3", 0.25], ["N", "2a", 0, 0, 0]], "relaxed_in": "r²SCAN", "starting_structure": "a calculated one from the Open Quantum Materials Database"}, "values": {"unscreened_plasma_energy_of_free_electrons_eV": 3.65, "least_unscreened_plasma_energy_over_polarisations_eV": 2.79, "polarisation_of_plasmon_and_onset": "across c", "lowest_plasmon_eV": 15.65, "interband_onset_eV": null, "reflectance_percent": {"450 nm": 52, "550 nm": 47, "633 nm": 53, "650 nm": 54}, "permittivity_at_633_nm": {"ε1": -0.2, "ε2": 18}, "dip_in_reflectance": {"wavelength_nm": 550, "reflectance_percent": 46}, "interband_ε2": {"0.5 eV": 21, "0.75 eV": 30, "1 eV": 40, "1.25 eV": 27, "1.5 eV": 24, "2 eV": 17, "3 eV": 14, "5 eV": 11}, "plasmonic_quality_−ε1/ε2_at_633_nm": 0.01, "colour_CIELAB": {"L*": 75, "a*": 4, "b*": -3, "C*": 5}, "sunlight_absorbed_by_an_opaque_piece_percent": 45, "daylight_through_a_10_nm_film_percent": 26, "width_of_hyperbolic_range_eV": 0.0, "absorption_of_a_small_sphere_in_water_um2_per_um3": {"400 to 700 nm": 15, "700 to 1350 nm": 5.0}, "mean_interband_ε2_from_800_to_2500_nm": 29}, "ground_state": {"method": "r²SCAN", "program": "dft", "energy_above_hull_meV_per_atom": 39, "magnetic_order": "none"}, "notes_on_the_results": {"notes": ["The free electrons' plasma energy is 3.65 eV (4.0 across c and 2.8 along c). The plasmon is given for light polarised across c, where the crystal conducts best. That polarisation's ε₁ first rises through zero at 0.64 eV, but with an ε₂ of 31 that is too damped to count as a plasmon. The lowest zero that is sharp, or has little loss, is the plasmon at 15.65 eV.", "Up to 8 eV, the mean ε₂ of the transitions between bands has local peaks of 40 at 1.0 eV and 15 at 5.2 eV. For light polarised across c, the ε₂ of the transitions between bands is already over 1 at 0.3 eV, the lowest energy that is looked at, so no onset is given. A clear window, in which it stays under 1 just above the plasmon, is looked for only where the plasmon lies under 5 eV.", "At 633 nm, by axis, ε is 1.6 + 19i across c and −3.7 + 16i along c. Depending on the polarisation, it reflects 52% across c and 55% along c, a contrast of 3 points.", "Between 0.5 and 5 eV, a small sphere of it in water absorbs with its most prominent peak at 4.14 eV, where its cross-section for each volume is 48 μm² per μm³ and ε is 0.14 + 7.2i for the polarisation that absorbs most. The sphere's plasmon needs ε₁ near −3.5 and a small ε₂.", "From 1.48 eV to 2.11 eV, ε₁ is negative for one polarisation and positive for another, and that is the widest of several such stretches. But to count as hyperbolic it has to be larger in size than ε₂ in both, and no such range is 0.05 eV wide. Within that stretch it comes nearest at 1.73 eV, where ε is 2.6 + 23i across c and −3.1 + 26i along c.", "The remaining notes are on the crystal's structure and ground state.", "The crystal lies 39 meV per atom above another structure of this formula, one from the Materials Project in space group Cmcm."]}, "run_times": {"this_property": ["r²SCAN single point with independent-particle optics (8 atoms, 784 k-points, 54 empty bands): 3.8 min on 4 vCPUs (AMD EPYC)."]}}